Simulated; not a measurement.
{"subject": "ZnO with Br on 2.78% of the O sites (1.2×10²¹ cm⁻³)", "series": ["Dopants on 2.78% of the O sites of ZnO (1.2×10²¹ cm⁻³)", "Br on O in ZnO"], "host": {"name": "ZnO", "space_group": "P6_3mc", "conventional_vectors_ang": {"a": [3.235, 0.0, 0.0], "b": [-1.618, 2.802, 0.0], "c": [0.0, 0.0, 5.212]}, "about": "Its lattice was relaxed beforehand in our DFT code, with r²SCAN.", "conduction_edge_at": "Γ", "valence_edge_at": "Γ"}, "cell": {"about": "One neutral dopant in a periodic cell with the undoped lattice, so the dopants form an ordered array, all of them substitutional, with no pairs, clusters or compensating defects. It doesn't show whether so much can be dissolved, or how much of it would be active in a real sample. In particular, one neutral dopant can't form a negative DX centre by taking another's electron.", "formula": "Zn36O35Br", "nearest_dopants_apart_ang": 9.7, "vectors_ang": [[9.706, 0.0, 0.0], [4.853, 8.406, 0.0], [0.0, 0.0, 10.423]]}, "structure": {"method": "r²SCAN in VASP 6.6.1 (our patched build), on a k-mesh of 3×3×3, through Γ, with our own optimiser. PBEsol first relaxed 6 starts with no symmetry in a cell of 72 atoms: the dopant on its site, with its neighbours moved out or in, with a bond broken in either of two ways, and shaken. r²SCAN then relaxed the lowest few there, each with the symmetry that it nearly had, and the best once more with no symmetry and a bond stretched. A form with less symmetry is taken only if it's lower by about 0.03 eV. In r²SCAN, a dopant whose valence differs from the replaced atom's began with a moment, and unless one is given lost it, or was lower without it. A hybrid's own relaxation, which wasn't run, might trap a carrier that this leaves free.", "site": "O site, beside 4 Zn", "point_group": "3m", "keeps_the_site's_symmetry": true, "dopant's_move_ang": 0.08, "bonds_ang": ["Zn 2.438", "Zn 2.438", "Zn 2.438", "Zn 2.499"], "the_replaced_atom's_bonds_ang": ["Zn 1.971", "Zn 1.971", "Zn 1.971", "Zn 1.978"], "atoms_near_the_dopant_ang": ["Br 0.000 0.000 0.000", "Zn -1.965 -1.134 0.893", "Zn 0.000 2.269 0.893", "Zn 1.965 -1.134 0.893", "Zn 0.000 0.000 -2.499", "O -1.665 -0.961 -2.629", "O 0.000 1.922 -2.629", "O 1.665 -0.961 -2.629", "O 1.641 2.828 0.062", "O -1.629 -2.835 0.062", "O 3.269 0.007 0.062", "O 1.629 -2.835 0.062", "O -3.269 0.007 0.062", "O -1.641 2.828 0.062", "Zn 0.000 0.000 3.329", "O -1.645 -0.950 2.783", "O 0.000 1.900 2.783", "O 1.645 -0.950 2.783", "Zn 1.609 2.799 -1.921", "Zn -1.619 -2.793 -1.921", "Zn 3.229 -0.006 -1.921", "Zn 1.619 -2.793 -1.921", "Zn -3.229 -0.006 -1.921", "Zn -1.609 2.799 -1.921", "Zn 3.244 1.873 0.694", "Zn 0.000 -3.746 0.694", "Zn -3.245 1.873 0.694"]}, "lattice_strain": {"method": "r²SCAN in VASP 6.6.1 (our patched build): the doped cell's stress, less the undoped cell's and corrected for the plane waves' cutoff and the forces left on its atoms, over the host's stiffness. This is the strain that would free the cell, to first order, averaged over the dopant's orientations. It includes the free carriers' own effect. The bands below are at the undoped lattice, and the gap's further change is the undoped host's under this strain, in r²SCAN.", "known_error": "Against measured lattices, for 17 dopants in Si, Ge, diamond, GaAs, GaSb and two oxides, the median error in the strain over the dopants' density was 0.25 Å³, or 9%, with every sign right, which passed our check. In those oxides, Nb's in SrTiO₃ was 1% too large, and Sn's in In₂O₃ 37% too small. It has no layered host.", "mean_linear_strain_percent": 0.751, "by_axis_percent": {"across c": 0.685, "along c": 0.883}, "linear_strain_over_the_dopants'_density_ang3": 6.39, "gap's_further_change_eV": -0.036}, "bands": {"method": "Each method is a self-consistent run in VASP 6.6.1 (our patched build) on the structure above, with a Gaussian smearing of 0.08 eV and no spin–orbit coupling. Our own script unfolds its orbitals by projecting them on the host's Bloch states. A doped cell's band edge is where most of the weight of the host's edge state has gone, so the dopant's own states may lie in the gap beyond it. Where the dopant splits degenerate states, an edge or valley is the mean of those that fold onto one k-point of the cell. Changes are from the same cell with no dopant, and an edge's own shift is against the mean potential at the cores of the host's atoms beyond the dopant's neighbours. A share on an atom is that of the weight within all the atoms' spheres. Carriers count as free where over half of their orbital (or 35%, if that gives a whole number of them) lies on the host's few states nearest the edge, or nearly all on its nearest dozen, and the edge itself holds some. Two filled orbitals that share one such state evenly count as one. The plane waves reach 430 eV, with the PAW files Br_GW, O_GW and Zn_GW. The undoped host's Fermi surface for that many carriers comes from fine k-meshes of its primitive cell, in the same method, at 0 K, and gives the rigid bands' values. The unfolded band's shift and slope at one pair of k-points then give the values with the dopant, and those with the same carriers in a uniform background in its place. Those points lie away from the array's Bragg planes, on HSE06's surface for the nearest of 0.5, 1, 2 or 3 carriers in the cell. An ordered array also slows an orbital just by mixing in the host's states that it folds nearby, as a random alloy wouldn't. So the slope is divided by that which the same mixture of up to 14 of the nearest would have in the rigid bands. The Fermi level and the edges keep the array's repulsion between those states, except among nearly level ones, whose mean is taken. The optical mass is ne²/ε₀ωp², with ωp unscreened, so a measured plasma edge lies lower by about √ε∞. It has no enhancement by phonons. None of these functionals has the carriers' dynamical screening, which narrows a real doped crystal's gap, and only the hybrid has part of their exchange. The absorption edge is the lowest vertical transition that the carriers don't block, whether or not it's allowed, with no excitons or band tails. The band that holds no carriers is taken to shift as its edge does. The array folds host states near the conduction edge onto each other, and the dopant's self-consistent potential mixes them. The scattering potential is the root-mean-square matrix element between those that first become nearly level, about 1.05 eV from the edge and 0.60 Å⁻¹ apart, times the cell's volume. Where a second band is nearly level at the same wavevector, the mean includes the element with it too, which may be zero by symmetry. In the Born approximation the rate of scattering between them goes as its square. It isn't a mobility, and says nothing of scattering between other states. It's left out where the dopant mixes them strongly with further levels.", "known_error": "The masses missed our check against measured plasma energies: for 10 pairs of host and dopant, HSE06's median error was 32%, and the meta-GGAs' 19 to 34%. In HSE06, Mo in In₂O₃ got no mass, and counts as a miss. P in Ge was within 1%, Sn in In₂O₃ about 10% too light, C in GaAs 45% too heavy, and Nb in SrTiO₃ 65% too light. Two labs' masses for Al in ZnO themselves differ by a factor of 1.8. The rise of the absorption edge, or of the Fermi level over the valence edge, missed our check: for 10 donors in oxides and GaN, HSE06's was always above the measured one, by a median of 0.24 eV, or 82%, and the meta-GGAs' by 0.23 to 0.29 eV. It had the right order in 39 of the 41 pairs of one lab's samples that differ by over 0.05 eV. The gap's narrowing by carriers missed our check: for Si in β-Ga₂O₃ and Zn in GaAs, HSE06 gave only about 12% of that inferred from measurements, and the meta-GGAs about 5%. In our tests on F in ZnO and Al in Si, a cutoff of 620 eV with finer grids moved the meta-GGAs' change of gap, Fermi level and mass by at most 1%. For Al in 54 atoms of Si, a finer k-mesh moved HSE06's by 3%, 1% and under 1%. The array's shape matters. For 147 dopants in two shapes of cell, scaled to one concentration, r²SCAN's change of gap differed by a median of 0.012 eV (28% of it), and for one in ten by over 0.04 eV, or more than its own size. Between two shapes of cell, for 120 donors and acceptors in r²SCAN, the dopant's effect on the Fermi level differed by a median of 0.006 eV (2% of its depth), and for one in ten by over 0.04 eV (9%). Its effect on the mass differed by under 4% of the mass for nine in ten.", "HSE06, a screened hybrid": {"k_mesh": "2×2×2, shifted off Γ", "spin": "It was run without spin.", "outcome": "Each dopant gives 1 free electron to the host's conduction band, or 1.2×10²¹ cm⁻³.", "undoped_gap_eV": 2.514, "gap_change_eV": -0.105, "conduction_edge": {"shift_eV": -0.108, "weight_kept_percent": 97, "on_the_dopant_percent": 1.0}, "valence_edge": {"shift_eV": -0.004, "weight_kept_percent": 93, "on_the_dopant_percent": 0.7}, "free_electrons": {"with_the_dopant": {"fermi_level_above_the_conduction_edge_eV": 1.204, "fermi_level_above_the_valence_edge_eV": 3.613, "absorption_edge's_rise_eV": 1.24, "optical_mass_in_electron_masses": 0.436, "unscreened_plasma_energy_eV": 1.93}, "undoped_in_a_uniform_background": {"gap_change_eV": -0.136, "fermi_level_above_the_conduction_edge_eV": 1.214, "absorption_edge's_rise_eV": 1.219, "optical_mass_in_electron_masses": 0.437, "unscreened_plasma_energy_eV": 1.93}, "undoped_with_rigid_bands": {"fermi_level_above_the_conduction_edge_eV": 1.175, "absorption_edge's_rise_eV": 1.316, "optical_mass_in_electron_masses": 0.447, "optical_mass_by_axis": {"across c": 0.453, "along c": 0.435}, "unscreened_plasma_energy_eV": 1.9, "states_at_the_fermi_level_per_eV_cm3": 1.9e+21}}, "band_at_the_fermi_surface": {"slope_over_the_undoped_band's": 1.03, "with_only_the_seven_nearest_put_down_to_the_array": 1.02, "with_the_array's_own_slowing": 1.01, "weight_kept_percent": 96, "on_the_dopant_percent": 1.2, "mostly_in_its_shell": "p", "on_the_replaced_atom_when_undoped_percent": 1.5}, "scattering_potential_for_electrons_eV_ang3": 68.0}, "r²SCAN, a meta-GGA": {"k_mesh": "4×4×4, shifted off Γ", "spin": "It was run without spin.", "outcome": "Each dopant gives 1 free electron to the host's conduction band, or 1.2×10²¹ cm⁻³.", "undoped_gap_eV": 1.232, "gap_change_eV": 0.01, "conduction_edge": {"shift_eV": 0.011, "weight_kept_percent": 97, "on_the_dopant_percent": 0.9}, "valence_edge": {"shift_eV": 0.002, "weight_kept_percent": 92, "on_the_dopant_percent": 0.4}, "free_electrons": {"with_the_dopant": {"fermi_level_above_the_conduction_edge_eV": 1.21, "fermi_level_above_the_valence_edge_eV": 2.452, "absorption_edge's_rise_eV": 1.354, "optical_mass_in_electron_masses": 0.468, "unscreened_plasma_energy_eV": 1.86}, "undoped_in_a_uniform_background": {"gap_change_eV": -0.025, "fermi_level_above_the_conduction_edge_eV": 1.222, "absorption_edge's_rise_eV": 1.332, "optical_mass_in_electron_masses": 0.469, "unscreened_plasma_energy_eV": 1.86}, "undoped_with_rigid_bands": {"fermi_level_above_the_conduction_edge_eV": 1.216, "absorption_edge's_rise_eV": 1.35, "optical_mass_in_electron_masses": 0.47, "optical_mass_by_axis": {"across c": 0.477, "along c": 0.457}, "unscreened_plasma_energy_eV": 1.86, "states_at_the_fermi_level_per_eV_cm3": 2e+21}, "rigid_bands'_change_with_spin_orbit_coupling": {"fermi_level's_depth_eV": 0.001, "optical_mass_percent": 0}}, "band_at_the_fermi_surface": {"slope_over_the_undoped_band's": 1.0, "with_only_the_seven_nearest_put_down_to_the_array": 1.0, "with_the_array's_own_slowing": 0.99, "weight_kept_percent": 96, "on_the_dopant_percent": 1.2, "mostly_in_its_shell": "p", "on_the_replaced_atom_when_undoped_percent": 1.6}, "scattering_potential_for_electrons_eV_ang3": 53.0}, "TASK, a meta-GGA made for band gaps": {"k_mesh": "4×4×4, shifted off Γ", "spin": "It was run without spin.", "outcome": "Each dopant gives 1 free electron to the host's conduction band, or 1.2×10²¹ cm⁻³.", "undoped_gap_eV": 2.069, "gap_change_eV": -0.047, "conduction_edge": {"shift_eV": -0.039, "weight_kept_percent": 97, "on_the_dopant_percent": 0.9}, "valence_edge": {"shift_eV": 0.008, "weight_kept_percent": 91, "on_the_dopant_percent": 0.4}, "free_electrons": {"with_the_dopant": {"fermi_level_above_the_conduction_edge_eV": 1.136, "fermi_level_above_the_valence_edge_eV": 3.157, "absorption_edge's_rise_eV": 1.227, "optical_mass_in_electron_masses": 0.458, "unscreened_plasma_energy_eV": 1.88}, "undoped_in_a_uniform_background": {"gap_change_eV": -0.068, "fermi_level_above_the_conduction_edge_eV": 1.15, "absorption_edge's_rise_eV": 1.22, "optical_mass_in_electron_masses": 0.458, "unscreened_plasma_energy_eV": 1.88}, "undoped_with_rigid_bands": {"fermi_level_above_the_conduction_edge_eV": 1.139, "absorption_edge's_rise_eV": 1.277, "optical_mass_in_electron_masses": 0.46, "optical_mass_by_axis": {"across c": 0.467, "along c": 0.446}, "unscreened_plasma_energy_eV": 1.88, "states_at_the_fermi_level_per_eV_cm3": 2e+21}}, "band_at_the_fermi_surface": {"slope_over_the_undoped_band's": 1.0, "with_only_the_seven_nearest_put_down_to_the_array": 1.0, "with_the_array's_own_slowing": 0.98, "weight_kept_percent": 96, "on_the_dopant_percent": 1.1, "mostly_in_its_shell": "p", "on_the_replaced_atom_when_undoped_percent": 1.5}, "scattering_potential_for_electrons_eV_ang3": 72.0}, "LAK, a meta-GGA made for gaps and bonding": {"k_mesh": "4×4×4, shifted off Γ", "spin": "It was run without spin.", "outcome": "Each dopant gives 1 free electron to the host's conduction band, or 1.2×10²¹ cm⁻³.", "undoped_gap_eV": 1.465, "gap_change_eV": 0.026, "conduction_edge": {"shift_eV": 0.027, "weight_kept_percent": 97, "on_the_dopant_percent": 0.9}, "valence_edge": {"shift_eV": 0.001, "weight_kept_percent": 91, "on_the_dopant_percent": 0.4}, "free_electrons": {"with_the_dopant": {"fermi_level_above_the_conduction_edge_eV": 1.171, "fermi_level_above_the_valence_edge_eV": 2.662, "absorption_edge's_rise_eV": 1.331, "optical_mass_in_electron_masses": 0.468, "unscreened_plasma_energy_eV": 1.86}, "undoped_in_a_uniform_background": {"gap_change_eV": -0.009, "fermi_level_above_the_conduction_edge_eV": 1.185, "absorption_edge's_rise_eV": 1.309, "optical_mass_in_electron_masses": 0.469, "unscreened_plasma_energy_eV": 1.86}, "undoped_with_rigid_bands": {"fermi_level_above_the_conduction_edge_eV": 1.181, "absorption_edge's_rise_eV": 1.315, "optical_mass_in_electron_masses": 0.469, "optical_mass_by_axis": {"across c": 0.475, "along c": 0.458}, "unscreened_plasma_energy_eV": 1.86, "states_at_the_fermi_level_per_eV_cm3": 2e+21}}, "band_at_the_fermi_surface": {"slope_over_the_undoped_band's": 1.0, "with_only_the_seven_nearest_put_down_to_the_array": 1.0, "with_the_array's_own_slowing": 0.99, "weight_kept_percent": 96, "on_the_dopant_percent": 1.1, "mostly_in_its_shell": "p", "on_the_replaced_atom_when_undoped_percent": 1.5}, "scattering_potential_for_electrons_eV_ang3": 56.0}, "agreement": "The methods agree on the number of free carriers. At the undoped lattice the gap narrows in HSE06 and TASK, and changes by no more than 0.01 eV in r²SCAN, and widens in LAK. Against the rigid bands', the optical mass changes by no more than 8% in HSE06, r²SCAN, TASK and LAK."}, "run_times": ["PBEsol relaxation of a doped cell in VASP, 6 runs (72 atoms): 606 to 1,198 s each on 8 vCPUs (AMD EPYC).", "r²SCAN relaxation of a doped cell in VASP, 2 runs (72 atoms): 2,019 to 2,676 s each on 32 vCPUs (AMD EPYC).", "r²SCAN bands of the doped cell in VASP (72 atoms): 804 s on 32 vCPUs (Intel Xeon).", "r²SCAN stress of the doped cell in VASP (72 atoms): 1,357 s on 16 vCPUs (Intel Xeon).", "r²SCAN stress of the undoped cell in VASP (72 atoms): 1,327 s on 16 vCPUs (AMD EPYC).", "r²SCAN bands of the undoped cell in VASP (72 atoms): 397 s on 32 vCPUs (AMD EPYC).", "r²SCAN bands of the undoped cell with carriers in a uniform background in VASP (72 atoms): 631 s on 32 vCPUs (AMD EPYC).", "TASK bands of the doped cell in VASP (72 atoms): 1,673 s on 32 vCPUs (AMD EPYC).", "TASK bands of the undoped cell in VASP (72 atoms): 701 s on 32 vCPUs (AMD EPYC).", "TASK bands of the undoped cell with carriers in a uniform background in VASP (72 atoms): 795 s on 32 vCPUs (AMD EPYC).", "LAK bands of the doped cell in VASP (72 atoms): 945 s on 32 vCPUs (AMD EPYC).", "LAK bands of the undoped cell in VASP (72 atoms): 556 s on 32 vCPUs (AMD EPYC).", "LAK bands of the undoped cell with carriers in a uniform background in VASP (72 atoms): 616 s on 32 vCPUs (AMD EPYC).", "HSE06 bands of the doped cell in VASP (72 atoms): 3,962 s on 32 vCPUs (AMD EPYC).", "HSE06 bands of the undoped cell in VASP (72 atoms): 3,887 s on 32 vCPUs (Intel Xeon).", "HSE06 bands of the undoped cell with carriers in a uniform background in VASP (72 atoms): 5,022 s on 32 vCPUs (AMD EPYC)."]}